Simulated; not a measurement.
{"formula": "VFe", "space_group": "Pm-3m", "property": "relaxed structure and formation energy", "method": {"name": "r²SCAN", "program": "dft", "known_error": "On magnetic metals in our tests, it missed measured formation enthalpies by 0.08 eV per atom and volumes by 2% on average. Its competing phases and elements may have used any of our builds. Put on one zero, their energies agreed within 0.13 meV per atom in nine of ten, but about one magnetic run in fifty ended in another state."}, "notes": ["The hull is built from a list of measured and predicted phases of these elements, in the same method. Most of those were relaxed by a learned potential and then loosely by DFT, which in a few left the potential's cell as it was.", "In our tests the cohesive energies of 22 transition metals missed by 0.4 eV per atom on average, and a compound carries its elements' errors in proportion.", "The states at the Fermi level are averaged over about 0.1 eV.", "The formation energy is relative to bcc V and ferromagnetic bcc Fe.", "r²SCAN puts the magnetic metals Cr, Fe and Co too low in energy beside many of their compounds, so one that has been made can seem unstable, most of all where that element is among its competing phases. In our tests, the formation energies of CoSb, Co₂P, Zr₂Co, HfCo₂, FeGe, FeSi and Cr₃Si lay about 0.1 to 0.2 eV per atom above measured ones, but those of Pt's alloys with Cr or Fe (CrPt₃, FePt, FePt₃ and Fe₃Pt) lay about as far below.", "r²SCAN can give a metal moments that are too large, or that the real one lacks, and can choose the wrong order."], "structure": {"cell": {"a": 2.936}, "sites": [["V", "1a", 0, 0, 0], ["Fe", "1b", 0.5, 0.5, 0.5]], "relaxed_in": "r²SCAN", "before_relaxation": {"source": "a guess, made by putting other elements into a known structure and scaling its cell", "space_group": "Pmma", "cell": {"a": 3.729, "b": 2.852, "c": 4.375}, "sites": [["V", "2e", 0.25, 0, 0.1944], ["Fe", "2f", 0.25, 0.5, 0.6575]]}}, "values": {"formation_energy_eV_per_atom": -0.055, "energy_above_hull_meV_per_atom": 55, "cohesive_energy_eV_per_atom": 4.72, "band_gap_eV": 0.0, "states_at_fermi_level_per_eV_per_atom": 0.83, "unenhanced_sommerfeld_coefficient_mJ_per_K2_per_mol_of_atoms": 1.97, "density_g_per_cm3": 7.01, "volume_Å3_per_atom": 12.65, "magnetic_order": "ferrimagnetic", "kind_of_order_is_decided_in_this_method": true, "net_moment_μB_per_formula_unit": 0.79, "dimensions_of_bonding": 3, "is_polar": false, "nearest_neighbours_Å": {"V–Fe": 2.54}, "neighbours": {"V": "8 Fe at 2.54 Å and 6 V at 2.94 Å", "Fe": "8 V at 2.54 Å and 6 Fe at 2.94 Å"}, "lowest_mixture_of_other_formulas": [{"formula": "VFe2", "space_group": "I4/mmm", "share_of_atoms": 0.6, "formation_energy_eV_per_atom": -0.127, "structure_is_by_analogy": true}, {"formula": "V3Fe", "space_group": "P4/mmm", "share_of_atoms": 0.4, "formation_energy_eV_per_atom": -0.085, "structure_is_by_analogy": true}], "energy_above_that_mixture_meV_per_atom": 55}, "measured": ["Measured at an unlisted temperature: a = 2.910 Å (Seki et al., Journal of Materials Science 14, 2404, 1979; COD 1522880). The relaxed volume is 2.7% larger.", "The measured net moment is about 0.82 μB per formula unit (quoted by Chandross and Shoemaker, Journal of the Physical Society of Japan, 1962).", "The measured bulk modulus is 176 GPa, with a long-range order parameter of 0.87, by ultrasonic pulse-echo, on a polycrystal (Muñoz et al., Physical Review Letters, 2011).", "The measured isotropic shear modulus is 65.6 GPa, with a long-range order parameter of 0.87, by ultrasonic pulse-echo, on a polycrystal (Muñoz et al., Physical Review Letters, 2011).", "A measured moment includes the orbital part, which a calculation without spin–orbit coupling leaves out.", "Measured: net moment 0.41 μB/atom (roughly).", "Measured: saturation moment per atom 0.49 μB (CuZn type, 0 K, ordered state).", "Measured: volume 12.32 Å³/atom (diffraction)."], "notes_on_the_results": {"notes": ["DFT reaches this structure both by itself and after a learned potential has taken the relaxation's first steps. No distortion of lower symmetry was looked for, except any that an order of spins or orbitals brings, so the crystal may be unstable against one.", "The crystal's relaxation began in space group Pmma with 4 atoms in the primitive cell, and ended within 0.03 Å of the higher symmetry of space group Pm-3m.", "Learned potentials relaxed some other structures of this formula and put them higher, and DFT didn't calculate them, so one may still be lower. The nearest are in space groups Cmmm and R-3m, and are estimated to lie about 35 and 75 meV per atom higher.", "The relaxed crystal is itself among the listed phases, one from the Materials Project, and the Materials Project or the COD lists a sample in its space group."]}, "run_times": {"relaxation_and_ground_state": ["The learned potential PET-OMat, first guess at the structure, which DFT may not use (4 atoms): 8 s on 4 vCPUs (AMD EPYC).", "r²SCAN single point, 4 runs (4 atoms, spin-polarised): from 20 s (200 k-points) to 2.6 min (960 k-points, light settings) on 4 vCPUs (Intel Xeon), summing to 6.4 min.", "r²SCAN relaxation, 8 runs (spin-polarised): from 11 s (4 atoms, 840 k-points, 9 steps) to 33 s (8 atoms, 400 k-points, 6 steps) on 16 vCPUs (Intel Xeon), summing to 3.0 min.", "r²SCAN relaxation, 4 runs (4 atoms): from 12 s (280 k-points, spin-polarised, 4 steps) to 25 s (300 k-points, spin-polarised, 9 steps) on 4 vCPUs (Intel Xeon), summing to 66 s.", "r²SCAN single point, 21 runs: from 9 s (4 atoms, 840 k-points, light settings) to 36 s (2 atoms, 8,192 k-points, spin-polarised) on 4 vCPUs (Intel Xeon), summing to 6.2 min.", "r²SCAN single point, 3 runs (8 atoms, spin-polarised): from 8 s (480 k-points, light settings) to 17 s (448 k-points, light settings) on 16 vCPUs, summing to 39 s.", "r²SCAN single point with band energies (2 atoms, 8,192 k-points, bands at 1,148 k-points, spin-polarised): 20 s on 16 vCPUs (Intel Xeon).", "Together these used 2.0 vCPU-hours."]}}